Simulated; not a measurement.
{"formula": "RbTl2AuO2", "space_group": "Pnnm", "property": "orbital make-up of the electronic states", "method": {"name": "r²SCAN+rVV10, with Löwdin's projections of the states", "program": "our DFT code", "known_error": "In our tests on 61 crystals, our DFT code and VASP agreed within 0.05 eV on a centre and 1 point on a share nine times in ten, but another choice of orbitals often changes a share by 10 to 60% of itself, and typically moves a centre by 0.1 eV, or by 0.3 for an early metal's d and 0.7 for a metal's p."}, "notes": ["Our DFT code projects the states on free atoms' orbitals, made orthogonal by Löwdin's method, and our own script averages over energy, so counts and shares are approximate.", "A shell's centre is the mean energy of the middle 80% of its filled states, over all its element's atoms, and its marks are the means around their 10% and 90% points. Its count includes its share of the bonds, so a formally empty shell has one too.", "What a shell has below the lowest energy that is counted, as in the 2s bands of N, O and F, is left out, so its count can be short.", "Energies are from the valence-band top, and states are counted down to −12 eV, or −17 for Rb 4p and Tl 6s. A shell may have gaps between its marks, so its centre is a mean and needn't be a level. Weight in a distant band can pull a mark far out, and the centre too.", "The shares of the highest filled and the lowest empty state are means over any states that are degenerate with them. Those within 0.3 eV can differ, since a flatter band nearby can outweigh that state.", "The rest of the states lies in shells that aren't named, such as most elements' outer s, or in no orbital, as between the atoms. Most metals' empty p shells aren't projected on, so their neighbours' counts and shares take in part of that weight.", "These states are calculated without spin–orbit coupling, which would split Au 5d, Rb 4p and Tl 6p."], "caution": "The crystal's structure or ground state is in some doubt; see the notes after the results.", "structure": {"cell": {"a": 6.601, "b": 12.191, "c": 3.535}, "sites": [["Rb", "2a", 0, 0, 0], ["Tl", "4g", 0.3521, 0.2283, 0], ["Au", "2c", 0, 0.5, 0], ["O", "4g", 0.2303, 0.6079, 0]], "relaxed_in": "r²SCAN+rVV10", "starting_structure": "a calculated one, made by putting other elements into a structure from the Materials Project or the Crystallography Open Database and relaxing it with the learned potential PET-OMat"}, "values": {"filled_shells": {"Rb 4p": {"electrons_per_atom": 5.9, "centre_eV": -10.36, "lower_mark_eV": -10.9, "upper_mark_eV": -10.0}, "Tl 6s": {"electrons_per_atom": 1.6, "centre_eV": -4.38, "lower_mark_eV": -6.3, "upper_mark_eV": -0.8}, "Tl 6p": {"electrons_per_atom": 1.0, "centre_eV": -2.76, "lower_mark_eV": -6.8, "upper_mark_eV": -0.4}, "Au 5d": {"electrons_per_atom": 9.4, "centre_eV": -2.81, "lower_mark_eV": -4.7, "upper_mark_eV": -0.8}, "O 2p": {"electrons_per_atom": 5.0, "centre_eV": -2.6, "lower_mark_eV": -5.6, "upper_mark_eV": -0.3}}, "shares_within_0.3_eV_of_the_valence_band_top_percent": {"O 2p": 54, "Au 5d": 22, "Tl 6s": 10, "Tl 6p": 9, "the rest": 5}, "shares_within_0.3_eV_of_the_conduction_band_bottom_percent": {"Tl 6p": 71, "O 2p": 21, "Tl 6s": 2, "Au 5d": 1, "the rest": 5}, "shares_of_the_highest_filled_state_percent": {"O 2p": 59, "Au 5d": 19, "Tl 6s": 14, "Tl 6p": 6, "the rest": 3}, "shares_of_the_lowest_empty_state_percent": {"Tl 6p": 68, "O 2p": 28, "Tl 6s": 1, "the rest": 2}}, "ground_state": {"method": "r²SCAN+rVV10", "program": "our DFT code", "energy_above_hull_meV_per_atom": 89, "magnetic_order": "none"}, "notes_on_the_results": {"notes": ["The highest energy at which Rb 4p holds most of the states is −9.81 eV, and the next band begins 3.00 eV above that.", "The remaining notes are on the crystal's structure and ground state.", "In our tests on compounds of Rh, Ir, Pd, Pt or Au with oxygen or a halogen, so narrow a gap in r²SCAN+rVV10 was typically 45 to 65% narrower than HSE06's, which may itself be too wide."]}, "run_times": {"this_property": ["Our DFT code, r²SCAN+rVV10 single point with density of states (12 atoms, 120 k-points, 720-point k-mesh for the density of states): 37 s on 16 vCPUs (Intel Xeon)."]}}